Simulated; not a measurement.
{"formula": "K2TlUBr6", "space_group": "C2/m", "property": "orbital make-up of the electronic states", "method": {"name": "r²SCAN+U (U = 1 eV on uranium), with Löwdin's projections of the states", "program": "dft", "known_error": "We haven't tested it with a U on an f shell, and without a U another choice of orbitals often changes a share by 10 to 60% of itself, and typically moves a centre by 0.1 eV, or by 0.3 for an early metal's d and 0.7 for a metal's p."}, "notes": ["The DFT code projects the states on free atoms' orbitals, made orthogonal by Löwdin's method, and our own script averages over energy, so counts and shares are approximate.", "A shell's centre is the mean energy of the middle 80% of its filled states, over all its element's atoms, and its marks are the means around their 10% and 90% points. Its count includes its share of the bonds, so a formally empty shell has one too.", "Energies are from the valence-band top, and states are counted down to −12 eV, or −17 for K 3p, Tl 6s, Tl 6p, U 6d and Br 4p. A shell may have gaps between its marks, so its centre is a mean and needn't be a level. Weight in a distant band can pull a mark far out, and the centre too.", "The U lowers the filled states of the shell that it acts on and raises the empty ones, so these figures depend on its size.", "In reality the 5f states of U are much changed by spin–orbit coupling and by correlation, which are left out, so their figures are only a rough guide.", "The shares of the highest filled and the lowest empty state are means over any states that are degenerate with them. Those within 0.3 eV can differ, since a flatter band nearby can outweigh that state.", "The rest of the states lies in shells that aren't named, such as most elements' outer s, or in no orbital, as between the atoms. Most metals' empty p shells aren't projected on, so their neighbours' counts and shares take in part of that weight.", "The d shell of U is wide enough to take in part of the neighbours' states, so its weight in the filled states can be too high.", "These states are calculated without spin–orbit coupling, which would split Br 4p and Tl 6p.", "The remaining notes are on the crystal's structure and ground state.", "The ground state's moments on uranium are the spins alone, without the orbital moments that spin–orbit coupling brings. The real moments on uranium, and their order, may be quite different, or they may vanish.", "In our tests on UO₂, CeO₂ and CeF₃, the gap in r²SCAN+U was about 1 to 3 eV too narrow (against the measured gaps in Chen and Kaltsoyannis, J. Phys. Chem. C 126, 11426, 2022; Lukens et al., Chemical Science, 2023; and Itoh et al., Journal of Luminescence, 2009).", "With spin–orbit coupling a gap in r²SCAN+U is usually too narrow, so it needn't be nearer the real one than the gap without.", "r²SCAN+U can choose the wrong magnetic order, or give one to a crystal that really has none."], "caution": "The crystal's structure or ground state is in some doubt; see the notes after the results.", "values": {"filled_shells": {"K 3p": {"electrons_per_atom": 6.0, "centre_eV": -14.55, "lower_mark_eV": -14.7, "upper_mark_eV": -14.5}, "Tl 6s": {"electrons_per_atom": 2.0, "centre_eV": -5.15, "lower_mark_eV": -6.2, "upper_mark_eV": -2.2}, "Tl 6p": {"electrons_per_atom": 0.8, "centre_eV": null, "lower_mark_eV": null, "upper_mark_eV": -3.1}, "U 6d": {"electrons_per_atom": 1.7, "centre_eV": null, "lower_mark_eV": null, "upper_mark_eV": -3.3}, "U 5f": {"electrons_per_atom": 3.2, "centre_eV": -0.19, "lower_mark_eV": -2.1, "upper_mark_eV": 0.0}, "Br 4p": {"electrons_per_atom": 5.5, "centre_eV": -3.36, "lower_mark_eV": -4.2, "upper_mark_eV": -2.6}}, "shares_within_0.3_eV_of_the_valence_band_top_percent": {"U 5f": 94, "Br 4p": 5, "the rest": 1}, "shares_within_0.3_eV_of_the_conduction_band_bottom_percent": {"U 5f": 57, "U 6d": 18, "Tl 6p": 15, "Br 4p": 3, "the rest": 7}, "shares_of_the_highest_filled_state_percent": {"U 5f": 89, "Br 4p": 9, "Tl 6s": 1, "the rest": 1}, "shares_of_the_lowest_empty_state_percent": {"U 6d": 55, "Tl 6p": 35, "Br 4p": 3, "the rest": 7}, "other_spins_edge_below_the_valence_band_top_eV": 2.0, "other_spins_edge_above_the_conduction_band_bottom_eV": 0.31, "top_and_bottom_have_opposite_spins": false}, "structure": {"cell": {"a": 14.029, "b": 8.33, "c": 8.294, "beta": 124.01}, "sites": [["K", "4i", 0.2486, 0, 0.7117], ["Tl", "2a", 0, 0, 0], ["U", "2d", 0, 0.5, 0.5], ["Br", "4i", 0.2733, 0, 0.1311], ["Br", "8j", 0.0794, 0.2567, 0.3475]], "relaxed_in": "r²SCAN+U (U = 1 eV on uranium)", "starting_structure": "a calculated one from the Alexandria database"}, "ground_state": {"method": "r²SCAN+U", "program": "dft", "energy_above_hull_meV_per_atom": 56, "magnetic_order": "ferromagnetic", "kind_of_order_is_decided_in_this_method": false}, "notes_on_the_results": {"notes": ["Part of Tl 6p lies far down, among the s bands, which pull its lower mark down to −15.5 eV, and can pull its centre too, which comes out at −5.66 eV, so neither is given as a value.", "Part of U 6d lies far down, among the s bands, which pull its lower mark down to −15.6 eV, and can pull its centre too, which comes out at −5.38 eV, so neither is given as a value.", "The highest energy at which K 3p holds most of the states is −14.44 eV, and the next band begins 2.75 eV above that.", "The remaining notes are on the crystal's structure and ground state.", "The magnetic order is undecided, since the lowest states are too close to rank with confidence. The spins lie 8.2 Å or more apart and hardly couple, so they would be paramagnetic at all but the lowest temperatures.", "The gap depends on the order: in r²SCAN+U and on the same k-points, another state, with opposed spins and no net moment, has a gap that is 0.06 eV wider.", "The electrons with a U may settle in several states, and this is the lowest that a search found in this cell."]}, "run_times": {"this_property": ["r²SCAN+U single point with density of states (10 atoms, 4×4×4 k-mesh, 8×8×8 k-mesh for the density of states, spin-polarised): 94 s on 16 vCPUs (Intel Xeon)."]}}